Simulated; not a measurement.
{"material": "amorphous SiO₂/largely crystalline HfO₂ with an oxide layer of 75% Nb and 25% La", "family": "dipole layers between amorphous silica and largely crystalline hafnia", "design": {"dopant": "Nb", "codopant": "La", "share": 25}, "added_cations_1e14_per_cm2": {"La": 1.81, "Nb": 5.44}, "method": "Learned potentials made this structure. NEP89 quenched the two films, and PET-MAD relaxed them, and then, with every mass set to 25 u, melted the middle of the stack at 5000 K, held it at 3200 K for 4.5 ps, cooled it to 1400 K in 9 ps and then to 100 K, and relaxed it. r²SCAN at 500 eV (PAW, Γ point, dipole correction) then relaxed it for up to 12 steps, towards 0.12 eV/Å. Atoms tagged 0 stayed where the potentials put them, and those tagged 2 moved as one body. The undoped stacks' and crystalline oxides' values were calculated beforehand in the DFT code, with the same PAW files. A threshold shift is the vacuum step of a blank, which is the same stack with a layer of HfO₂, less this stack's.", "check_against_measurements": "This method missed its check: for six elements, differences between mean shifts were 0.32 V off, where 0.25 was allowed and predicting no change gives 0.44. That supports a large change's direction, and not its size. The other quantities are unchecked. No measured shift was compared for Nb.", "limits": "There is no silicon channel, gate metal or fixed charge, and the layer was put at the interface by hand. The potentials have no explicit long-range electrostatics. PET-MAD's energies favour large dipoles more than r²SCAN's do, so it probably exaggerates differences between layers. The slab's free faces can set its gap. The melt's height is fixed by an assumed volume for each oxide, which the added thickness mostly repeats.", "note": "This is one small glass. Its step scatters from glass to glass by 0.6 to 1.2 V, depending on the layer, so only the mean of many is a prediction. A state's shares are as the DFT code divides it among the atoms, and another division would give other shares.", "zero_of_the_shifts": "The blank only adds HfO₂ to HfO₂, which should shift nothing, yet its vacuum step lies 0.26 ± 0.05 V from that of the stack with no layer, for an unknown cause. So the zero of these shifts is unsure by about that much, and those from the blank were mostly more negative than the measured ones. This layer's mean shift is negative from the blank and positive from the stack with no layer, so the calculation doesn't show which way it moves a threshold.", "threshold_shift_of_all_cells_V": {"mean": -0.256, "standard_error": 0.071, "cells": 127, "mean_from_the_stack_with_no_layer": 0.009}, "r2SCAN": {"vacuum_step_hafnia_less_silica_eV": -1.113, "slab_gap_eV": 3.736, "highest_filled_state_shares": {"O": 0.95, "Si": 0.01, "Hf": 0.01, "Nb": 0.02, "La": 0.01}, "lowest_empty_state_shares": {"O": 0.32, "Si": 0.0, "Hf": 0.07, "Nb": 0.61, "La": 0.0}, "threshold_shift_V": -0.583, "largest_force_left_eV_per_angstrom": 0.603, "dopants": {"La": {"effective_coordination_number": 4.83, "oxygen_bond_angstrom": 2.381, "share_of_its_oxygens_on_Si": 0.33, "share_of_its_oxygens_on_Hf": 0.33}, "Nb": {"effective_coordination_number": 4.53, "oxygen_bond_angstrom": 1.902, "share_of_its_oxygens_on_Si": 0.12, "share_of_its_oxygens_on_Hf": 0.46}}, "Si_O_Si_bridges": 45, "oxygens_on_one_Si": 6, "O_O_bonds": 0}, "structure_from_the_learned_potentials": {"cell_angstrom": [10.5, 10.5, 30.0], "elements": "O O O O O Si Si O O O O O O O Si O O Si O O O Si Si Si Si O O Si O O O Si O Si O O O O O O O Si O O O Si O Si O O Si Si O O Si O Si O O Si Si O O O Si O Si O O Si O Si O O O O Hf Hf O Hf Hf O O O O O O O O Hf O O Hf Hf O Hf O Hf Hf O O O Hf O Hf Hf O Hf O Hf O O O O Hf O Hf Hf O Hf O Hf O Hf O O O O O O O O O O O O O O O Hf Hf Hf O O O O O Nb O O La O O Nb O Nb O Nb Nb O O O O O Nb O La O O O", "tags": "00010000110000011110000101110100111110010010011010111110110100111001111021121221221111122221212221111121122211212212122211121112221211222121211211111111111111111111111111", "positions_angstrom": [[8.595, 2.858, 5.342], [7.49, 2.323, 7.653], [4.572, 2.184, 7.937], [5.047, 6.11, 11.594], [8.938, 7.068, 8.594], [7.246, 3.088, 6.244], [4.482, 1.883, 6.348], [7.182, 4.684, 6.526], [8.218, 3.84, 12.353], [5.033, 10.441, 9.324], [0.291, 10.341, 8.007], [3.583, 8.041, 5.891], [9.866, 8.601, 6.301], [5.073, 6.066, 6.455], [10.054, 2.414, 5.945], [0.02, 4.542, 11.62], [3.551, 1.903, 10.28], [4.922, 1.553, 9.432], [2.833, 9.998, 10.736], [5.875, 2.416, 5.664], [7.478, 7.368, 6.492], [3.532, 6.531, 6.495], [8.811, 2.454, 8.575], [5.301, 7.644, 11.185], [6.568, 6.095, 7.029], [8.821, 3.642, 9.656], [1.055, 1.191, 11.539], [4.687, 2.488, 13.186], [2.935, 6.519, 8.015], [3.471, 4.76, 9.966], [10.207, 0.818, 5.607], [3.209, 9.513, 6.478], [4.225, 3.808, 12.392], [10.141, 0.339, 11.799], [10.261, 9.911, 13.102], [0.863, 9.549, 17.105], [8.923, 1.121, 9.392], [2.65, 5.409, 5.681], [6.499, 6.269, 8.65], [6.335, 1.837, 10.287], [4.184, 0.282, 6.103], [2.167, 3.931, 6.222], [1.123, 5.895, 9.782], [8.343, 9.506, 8.12], [10.048, 2.59, 7.555], [7.681, 6.766, 9.652], [6.228, 2.142, 12.796], [9.527, 10.202, 9.017], [8.352, 5.856, 10.794], [0.786, 3.398, 5.519], [3.8, 5.077, 11.528], [2.696, 1.005, 11.369], [9.907, 9.733, 10.535], [4.336, 7.979, 9.94], [0.956, 5.896, 11.417], [2.064, 4.099, 7.856], [3.786, 9.431, 9.538], [3.51, 1.367, 12.768], [1.741, 9.798, 5.883], [9.007, 4.396, 11.056], [8.673, 8.107, 7.325], [3.147, 9.31, 8.081], [5.928, 5.376, 14.493], [4.85, 8.636, 12.385], [5.849, 9.535, 13.328], [3.262, 2.797, 5.817], [2.335, 5.307, 8.927], [6.891, 7.81, 10.677], [8.742, 1.28, 11.873], [7.08, 1.303, 11.703], [5.214, 10.427, 14.518], [0.245, 10.005, 6.417], [3.843, 2.656, 24.591], [4.869, 2.596, 20.946], [1.994, 4.258, 19.068], [1.402, 2.655, 24.651], [8.647, 0.871, 20.542], [2.551, 4.404, 24.226], [9.051, 7.904, 22.637], [0.707, 9.84, 19.11], [10.462, 6.154, 23.127], [9.092, 9.66, 24.587], [10.155, 6.125, 20.995], [2.399, 6.32, 20.407], [4.925, 6.143, 20.989], [7.624, 9.576, 20.69], [4.806, 7.801, 18.927], [9.091, 2.659, 24.59], [6.65, 2.657, 24.644], [2.55, 0.904, 24.225], [6.331, 0.907, 22.826], [10.32, 7.891, 19.098], [7.797, 4.406, 24.218], [3.483, 4.404, 20.521], [1.401, 9.653, 24.65], [10.464, 2.656, 23.121], [9.054, 0.913, 22.633], [4.893, 1.025, 16.31], [3.479, 0.888, 20.457], [4.795, 4.397, 19.083], [0.22, 7.163, 11.955], [7.305, 4.334, 19.032], [2.55, 7.903, 24.227], [4.677, 0.935, 18.887], [0.769, 6.001, 19.232], [5.212, 6.157, 23.117], [6.327, 4.407, 22.827], [7.798, 7.906, 24.219], [2.402, 9.434, 20.203], [6.124, 2.648, 19.267], [3.803, 0.907, 22.639], [7.82, 3.615, 15.498], [6.651, 6.157, 24.642], [3.844, 9.659, 24.596], [8.783, 7.899, 20.472], [3.802, 7.91, 22.64], [3.676, 7.89, 20.547], [7.8, 0.907, 24.216], [1.079, 0.906, 22.835], [10.466, 9.654, 23.12], [2.339, 2.638, 20.828], [8.686, 4.388, 20.546], [1.948, 1.069, 19.038], [5.213, 2.656, 23.118], [1.496, 6.521, 17.389], [0.667, 2.753, 17.336], [7.62, 2.631, 20.817], [1.077, 4.407, 22.84], [1.403, 6.154, 24.658], [3.846, 6.157, 24.594], [7.221, 0.891, 19.03], [6.651, 9.657, 24.645], [9.161, 9.008, 15.373], [4.899, 9.681, 20.916], [9.048, 4.412, 22.634], [3.799, 4.41, 22.637], [9.092, 6.156, 24.598], [7.637, 6.184, 20.701], [1.079, 7.901, 22.838], [6.136, 9.643, 19.165], [5.212, 9.657, 23.121], [6.168, 6.068, 19.243], [6.735, 10.275, 12.153], [6.328, 7.908, 22.828], [5.714, 9.831, 17.124], [0.026, 3.355, 14.464], [4.858, 2.752, 14.795], [0.889, 2.67, 19.407], [10.202, 2.684, 20.968], [10.001, 1.012, 19.054], [8.92, 7.944, 12.971], [5.838, 2.572, 17.141], [3.818, 7.008, 15.742], [2.141, 6.385, 15.691], [10.045, 4.372, 19.057], [8.966, 4.178, 14.097], [9.142, 5.948, 14.28], [1.459, 2.562, 15.76], [0.351, 9.529, 15.318], [10.153, 9.699, 20.948], [1.194, 7.824, 14.789], [3.011, 1.613, 16.287], [6.795, 8.398, 13.991], [6.12, 5.644, 17.11], [6.061, 4.237, 15.822], [2.167, 4.486, 15.418], [6.019, 7.772, 16.072], [0.727, 0.931, 15.088], [2.411, 5.68, 12.138], [7.318, 7.88, 18.798]]}, "structure_after_r2SCAN": {"cell_angstrom": [10.5, 10.5, 30.0], "elements": "O O O O O Si Si O O O O O O O Si O O Si O O O Si Si Si Si O O Si O O O Si O Si O O O O O O O Si O O O Si O Si O O Si Si O O Si O Si O O Si Si O O O Si O Si O O Si O Si O O O O Hf Hf O Hf Hf O O O O O O O O Hf O O Hf Hf O Hf O Hf Hf O O O Hf O Hf Hf O Hf O Hf O O O O Hf O Hf Hf O Hf O Hf O Hf O O O O O O O O O O O O O O O Hf Hf Hf O O O O O Nb O O La O O Nb O Nb O Nb Nb O O O O O Nb O La O O O", "tags": "00010000110000011110000101110100111110010010011010111110110100111001111021121221221111122221212221111121122211212212122211121112221211222121211211111111111111111111111111", "positions_angstrom": [[8.595, 2.858, 5.342], [7.49, 2.323, 7.653], [4.572, 2.184, 7.937], [5.022, 6.095, 11.619], [8.938, 7.068, 8.594], [7.246, 3.088, 6.244], [4.482, 1.883, 6.348], [7.182, 4.684, 6.526], [8.13, 3.758, 12.27], [5.02, 10.421, 9.345], [0.291, 10.341, 8.007], [3.583, 8.041, 5.891], [9.866, 8.601, 6.301], [5.073, 6.066, 6.455], [10.054, 2.414, 5.945], [-0.002, 4.493, 11.584], [3.467, 1.848, 10.233], [4.88, 1.534, 9.434], [2.794, 9.938, 10.713], [5.875, 2.416, 5.664], [7.478, 7.368, 6.492], [3.532, 6.531, 6.495], [8.811, 2.454, 8.575], [5.274, 7.614, 11.15], [6.568, 6.095, 7.029], [8.794, 3.666, 9.619], [0.979, 1.079, 11.548], [4.598, 2.437, 13.128], [2.935, 6.519, 8.015], [3.482, 4.767, 9.948], [10.207, 0.818, 5.607], [3.209, 9.513, 6.478], [4.203, 3.762, 12.318], [10.058, 0.226, 11.792], [10.11, 9.719, 13.034], [0.735, 9.214, 16.936], [8.944, 1.128, 9.398], [2.65, 5.409, 5.681], [6.499, 6.269, 8.65], [6.279, 1.822, 10.31], [4.184, 0.282, 6.103], [2.167, 3.931, 6.222], [1.108, 5.868, 9.764], [8.343, 9.506, 8.12], [10.048, 2.59, 7.555], [7.683, 6.756, 9.647], [6.157, 2.072, 12.823], [9.527, 10.202, 9.017], [8.341, 5.843, 10.796], [0.786, 3.398, 5.519], [3.773, 5.063, 11.515], [2.614, 0.943, 11.327], [9.862, 9.666, 10.502], [4.338, 7.938, 9.887], [0.918, 5.85, 11.391], [2.064, 4.099, 7.856], [3.78, 9.401, 9.534], [3.429, 1.328, 12.713], [1.741, 9.798, 5.883], [8.981, 4.361, 11.051], [8.673, 8.107, 7.325], [3.147, 9.31, 8.081], [6.412, 4.97, 14.387], [4.775, 8.621, 12.312], [5.775, 9.461, 13.295], [3.262, 2.797, 5.817], [2.335, 5.307, 8.927], [6.874, 7.784, 10.677], [8.683, 1.196, 11.871], [7.024, 1.253, 11.717], [5.084, 10.351, 14.445], [0.245, 10.005, 6.417], [3.386, 2.211, 24.358], [4.446, 2.144, 20.729], [1.61, 3.838, 18.837], [0.944, 2.21, 24.419], [8.252, 0.419, 20.31], [2.093, 3.96, 23.993], [8.593, 7.459, 22.405], [0.326, 9.413, 18.877], [10.005, 5.709, 22.895], [8.634, 9.215, 24.355], [9.747, 5.696, 20.741], [1.98, 5.9, 20.167], [4.489, 5.699, 20.766], [7.216, 9.107, 20.485], [4.432, 7.373, 18.744], [8.633, 2.214, 24.357], [6.192, 2.212, 24.412], [2.092, 0.459, 23.992], [5.873, 0.462, 22.594], [9.926, 7.465, 18.829], [7.339, 3.961, 23.986], [3.073, 3.981, 20.284], [0.944, 9.208, 24.418], [10.007, 2.211, 22.889], [8.596, 0.468, 22.401], [4.61, 0.688, 16.293], [3.078, 0.472, 20.212], [4.414, 3.948, 18.873], [0.17, 7.122, 11.892], [6.923, 3.918, 18.824], [2.092, 7.458, 23.995], [4.268, 0.567, 18.607], [0.391, 5.588, 18.949], [4.755, 5.712, 22.885], [5.869, 3.962, 22.595], [7.34, 7.461, 23.987], [1.992, 9.002, 19.982], [5.768, 2.23, 19.103], [3.345, 0.462, 22.407], [7.787, 3.225, 15.632], [6.193, 5.712, 24.41], [3.386, 9.214, 24.364], [8.404, 7.455, 20.23], [3.344, 7.466, 22.408], [3.246, 7.46, 20.326], [7.342, 0.462, 23.984], [0.621, 0.461, 22.603], [10.008, 9.209, 22.888], [1.924, 2.217, 20.596], [8.311, 3.975, 20.304], [1.553, 0.64, 18.829], [4.755, 2.211, 22.886], [1.275, 6.157, 17.192], [0.333, 2.348, 17.129], [7.234, 2.202, 20.601], [0.619, 3.962, 22.607], [0.946, 5.709, 24.425], [3.388, 5.712, 24.361], [6.805, 0.434, 18.861], [6.194, 9.212, 24.413], [9.05, 8.719, 15.25], [4.471, 9.265, 20.685], [8.59, 3.968, 22.402], [3.342, 3.966, 22.405], [8.634, 5.711, 24.366], [7.224, 5.768, 20.486], [0.621, 7.456, 22.606], [5.749, 9.17, 18.988], [4.754, 9.212, 22.889], [5.759, 5.64, 19.053], [6.681, 10.224, 12.161], [5.871, 7.463, 22.596], [5.361, 9.387, 16.962], [-0.288, 3.038, 14.31], [4.659, 2.737, 14.724], [0.497, 2.247, 19.164], [9.79, 2.258, 20.719], [9.599, 0.559, 18.815], [8.816, 7.69, 12.953], [5.7, 2.175, 16.976], [3.654, 6.598, 15.518], [1.941, 6.082, 15.487], [9.658, 3.968, 18.801], [8.696, 4.013, 14.114], [9.21, 5.713, 14.319], [1.201, 2.307, 15.568], [0.235, 9.258, 15.143], [9.729, 9.246, 20.72], [1.1, 7.6, 14.62], [2.806, 1.458, 16.127], [6.669, 8.276, 13.942], [5.754, 5.271, 16.951], [6.013, 3.845, 15.731], [1.876, 4.205, 15.208], [5.854, 7.396, 15.937], [0.665, 0.637, 14.88], [2.374, 5.644, 12.123], [6.946, 7.446, 18.54]]}, "run_times": ["melt and quench of 2 cells with the learned potential PET-MAD, 64 runs (170 atoms): 2,543 to 5,488 s each on 4 vCPUs (AMD EPYC, Intel Xeon).", "r²SCAN relaxation, 128 runs (170 atoms): 110 to 845 s each on 16 vCPUs (AMD EPYC, Intel Xeon).", "HSE06 single point, 4 runs (170 atoms): 463 to 545 s each on 16 vCPUs (AMD EPYC)."]}